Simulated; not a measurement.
{"material": "amorphous Sr₀.₆Sm₀.₄O₁.₂ on GaN", "family": "amorphous insulators on GaN and silicon carbide", "design": {"channel": "GaN", "host": "Sr", "guest": "Sm", "share": 0.4, "nitrogen": 0}, "what": "band alignment of amorphous Sr₀.₆Sm₀.₄O₁.₂ on GaN(0001)", "method": "The line-up is the mean of 10 stacks in r²SCAN, and the insulator's edges are the median of 6 vibrating cells in dielectric-dependent PBE0. All were quenched with the learned potential PET-MAD. The channel's edges are HSE06's, with spin–orbit coupling. The code is our DFT code, but for the channel's lattice and spin–orbit shift and the permittivity, which are VASP's. The interfaces are abrupt, with no interlayer. A stack has a gap if r²SCAN gives it over 0.3 eV at its one k-point. The others are averaged in, and the barriers are unsound if they are the majority. The optical permittivity is from r²SCAN in VASP.", "check_against_measurements": {"summary": "Barriers for holes were compared with 18 photoemission values from three groups, mostly of simple oxides on GaN. A change of insulator within one group's values was 0.63 eV off, against 1.03 eV for predicting no change, but among the metal oxides alone it was hardly better than predicting no change. Barriers for electrons failed the same check (1.6 eV off, no better than no change), and oxynitrides, the interface's own dipole and the other properties are unchecked.", "properties": {"barrier for holes": {"bar": "missed, with an error in a change of 0.63 eV, where 0.5 was allowed and predicting no change gives 1.03", "least_change_taken_as_resolved": "0.65 eV"}}, "failed": {"barrier for electrons": "an error in a change of 1.63 eV, against a bar of 0.50 and 1.60 for predicting no change"}}, "known_limit": "Against 12 measured cases on GaN and SiC, ten of this method's conduction edges were within about 0.8 eV, as often high as low. MgO's was about 3 eV too low, and that of an oxide of Al and Ti 1.5 eV too high. So a change in the barrier for electrons between insulators was no better than predicting none. Where our DFT code holds a lanthanide's 4f shell in the core, it uses pslibrary's PAW files with an added f projector. That projector was set by agreement with VASP, so a repeat in VASP isn't wholly independent.", "caveats": ["The learned potential treated Sm as Y. DFT has Sm with its 4f shell in the core, so the edges leave out any 4f levels.", "By our own rule, a cell is partly crystallised if its cations' strongest Bragg peak is over half a perfect crystal's. Glassy ones have 0.15 to 0.4 of it, and some lie between.", "The hybrid's gaps of these glasses can miss those of real films by about 2 eV either way. Silica's is 9.9 eV against a measured 8.9 (Afanas'ev and Stesmans, 2000), and MgO's barriers on GaN are 2.3 eV for holes and 0.1 for electrons, against a measured 1.2 and 2.8 (Supardan and colleagues, 2019)."], "percent_of_stacks_with_a_gap": 100.0, "channel_gap_ev": 3.154, "values": {"electron_barrier_ev": 1.144, "hole_barrier_ev": 0.332, "insulator_gap_ev": 4.63, "density_g_cm3": 5.257, "optical_permittivity": 3.505}, "standard_errors_of_sampling": {"electron_barrier_ev": 0.151, "hole_barrier_ev": 0.106, "insulator_gap_ev": 0.105, "density_g_cm3": 0.074, "optical_permittivity": 0.033}, "partly_crystallised_but_counted_with_the_rest": {"stacks": "3 of 10", "cells_of_the_glass": "0 of 6"}, "definitions": "The barrier for holes is the channel's valence edge less the insulator's, and that for electrons is the insulator's conduction edge less the channel's. By our own rule, the glass's valence edge passes over one filled level for every 20 anions, which in oxides usually puts it 0.2 to 0.7 eV under the highest, and with nitrogen can put it further. Its conduction edge passes over up to as many empty levels that are spread over fewer than ten atoms.", "run_times": ["r²SCAN and HSE06 on the channel's crystal in our DFT code (4 atoms): 11 s on 16 vCPUs (Intel Xeon).", "melt, quench and vibrations of the glass with PET-MAD, 6 runs (99 atoms): 731 to 2,179 s each on 4 vCPUs (AMD EPYC, Intel Xeon).", "r²SCAN relaxation of the glass in our DFT code, 6 runs (99 atoms): 181 to 901 s each on 16 vCPUs (Intel Xeon).", "levels of the glass in our DFT code, once with HSE06 and twice with dielectric-dependent PBE0, 6 runs (99 atoms): 535 to 1,713 s each on 16 vCPUs (Intel Xeon).", "melt and quench of the insulator on the channel with PET-MAD, 10 runs (276 atoms): 466 to 3,354 s each on 16 vCPUs (AMD EPYC, Intel Xeon).", "r²SCAN relaxation of the stack in our DFT code, 10 runs (366 atoms): 627 to 1,033 s each on 16 vCPUs (Intel Xeon)."]}